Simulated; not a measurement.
{"material": "amorphous SiO₂/largely crystalline HfO₂ with an oxide layer of Y, at 10.9×10¹⁴ cations/cm²", "family": "thinner and thicker dipole layers between amorphous silica and largely crystalline hafnia", "design": {"dopant": "Y", "codopant": null, "share": 50, "cations": 12}, "added_cations_1e14_per_cm2": {"Y": 10.88}, "method": "Learned potentials made this structure. NEP89 quenched the two films, and PET-MAD relaxed them, and then, with every mass set to 25 u, melted the middle of the stack at 5000 K, held it at 3200 K for 4.5 ps, cooled it to 1400 K in 9 ps and then to 100 K, and relaxed it. r²SCAN at 500 eV (PAW, Γ point, dipole correction) then relaxed it for up to 12 steps, towards 0.12 eV/Å. Atoms tagged 0 stayed where the potentials put them, and those tagged 2 moved as one body. The undoped stacks' and crystalline oxides' values were calculated beforehand in the DFT code, with the same PAW files. A threshold shift is the vacuum step of a blank, which is the same stack with a layer of HfO₂, less this stack's. The blank's layer has as many cations as this one. What HSE06 adds to the blank is taken from a blank with eight. No cell was tested for whether bonds still join the silica to the hafnia.", "check_against_measurements": "At this dose the method failed its check. With La, Al and Y, mean shifts from the blank were 0.37 V off, where predicting no shift gives 0.29, though the three came out in the measured order. From the stack with no layer, which wasn't the check's zero, they were 0.20 V off. The measured values were interpolated or scaled from other doses, and the other elements and quantities are unchecked at this one. Measured with Y alone, in other stacks: −0.14 V for 0.1 nm of its oxide, and −0.22 V for 0.7 nm (Zheng et al., IEEE Transactions on Electron Devices, 2022).", "limits": "There is no silicon channel, gate metal or fixed charge, and the layer was put at the interface by hand. The potentials have no explicit long-range electrostatics. PET-MAD's energies favour large dipoles more than r²SCAN's do, so it probably exaggerates differences between layers. The slab's free faces can set its gap. The melt's height is fixed by an assumed volume for each oxide, which the added thickness mostly repeats.", "note": "This is one small glass. Its step scatters from glass to glass by 0.6 to 1.2 V, depending on the layer, so only the mean of many is a prediction. A state's shares are as the DFT code divides it among the atoms, and another division would give other shares.", "zero_of_the_shifts": "The blank only adds HfO₂ to HfO₂, which should shift nothing, yet its vacuum step lies 0.41 ± 0.05 V from that of the stack with no layer, for an unknown cause. So the zero of these shifts is unsure by about that much, and those from the blank were mostly more negative than the measured ones.", "threshold_shift_of_all_cells_V": {"mean": -0.667, "standard_error": 0.079, "cells": 128, "mean_from_the_stack_with_no_layer": -0.257}, "r2SCAN": {"vacuum_step_hafnia_less_silica_eV": -0.133, "slab_gap_eV": 3.795, "highest_filled_state_shares": {"O": 0.95, "Si": 0.0, "Hf": 0.05, "Y": 0.0}, "lowest_empty_state_shares": {"O": 0.58, "Si": 0.41, "Hf": 0.01, "Y": 0.01}, "threshold_shift_V": -1.523, "largest_force_left_eV_per_angstrom": 0.103, "dopants": {"Y": {"effective_coordination_number": 5.5, "oxygen_bond_angstrom": 2.263, "share_of_its_oxygens_on_Si": 0.21, "share_of_its_oxygens_on_Hf": 0.77}}, "Si_O_Si_bridges": 42, "oxygens_on_one_Si": 11, "O_O_bonds": 0}, "structure_from_the_learned_potentials": {"cell_angstrom": [10.5, 10.5, 31.0], "elements": "O Si O O Si O O O O O O O Si Si O O Si Si O O Si O O O O O O Si Si O Si Si O Si Si Si O Si O O O Si Si O O O O O Si Si O O Si Si O O O O O O Si O O O O Si O O O O Si O O O O Hf O O Hf O O O O O O O Hf O O O O O O Hf O O O O Hf O O O Hf Hf O O Hf Hf O O O O O O O O Hf O Hf O Hf Hf O Hf O Hf O Hf O Hf Hf O Hf O O Hf O Hf Hf O O Hf O Hf O Y O O Y O Y O O O O O O Y O Y Y Y O Y Y O O Y O Y O Y O O", "tags": "111010100010011100000100100111111011000101011111000100100001010010110010122222112211112221212122112212111122211111121222122221212111212122211211111111111111111111111111111111", "positions_angstrom": [[2.388, 3.054, 10.029], [1.116, 0.743, 12.296], [5.977, 5.029, 12.908], [10.174, 3.996, 5.409], [7.327, 4.29, 13.464], [6.128, 1.006, 5.886], [4.81, 1.967, 9.547], [4.032, 7.667, 8.51], [0.287, 7.834, 7.724], [8.171, 8.088, 8.074], [8.492, 5.405, 13.441], [9.475, 1.37, 5.8], [5.433, 10.312, 6.781], [3.895, 3.32, 9.495], [10.017, 8.555, 10.071], [7.5, 0.61, 13.077], [9.619, 8.668, 8.474], [2.504, 10.096, 7.042], [2.319, 4.42, 5.787], [2.261, 8.677, 6.24], [0.765, 8.012, 6.18], [6.763, 7.139, 10.075], [1.303, 0.606, 6.669], [10.314, 9.224, 5.569], [0.452, 7.162, 12.302], [5.412, 8.695, 6.463], [7.575, 3.194, 5.71], [3.186, 4.126, 14.469], [4.038, 1.331, 13.431], [4.63, 4.359, 10.567], [5.676, 7.804, 11.068], [6.847, 1.676, 12.088], [10.312, 3.944, 9.899], [4.936, 7.294, 7.206], [4.641, 5.112, 11.979], [0.94, 3.092, 10.739], [6.409, 2.52, 8.013], [6.594, 1.3, 9.074], [6.242, 6.45, 7.653], [3.74, 2.591, 14.422], [8.523, 5.543, 8.632], [0.721, 8.277, 11.17], [10.264, 0.127, 6.453], [7.274, 1.251, 10.506], [1.648, 4.42, 14.86], [0.581, 1.489, 10.955], [4.543, 6.723, 11.641], [6.343, 8.293, 12.438], [9.132, 2.937, 6.117], [0.816, 5.0, 6.041], [6.099, 10.469, 8.264], [0.168, 1.009, 13.555], [6.217, 2.586, 6.388], [9.75, 4.507, 8.506], [0.917, 3.757, 12.173], [9.269, 3.171, 7.721], [0.504, 5.069, 7.639], [4.152, 6.164, 6.329], [0.719, 6.55, 5.476], [4.588, 8.974, 10.553], [3.755, 4.588, 6.56], [3.426, 4.766, 12.967], [2.544, 9.824, 8.634], [3.454, 4.271, 8.124], [2.12, 7.97, 10.385], [7.463, 6.754, 8.646], [5.26, 1.772, 12.408], [7.596, 3.087, 12.396], [3.888, 0.28, 6.64], [4.923, 3.544, 6.061], [3.295, 8.666, 9.529], [9.679, 10.195, 7.916], [1.592, 1.045, 21.229], [2.705, 2.456, 23.571], [10.479, 2.448, 23.766], [4.109, 7.697, 24.062], [2.737, 0.699, 25.522], [7.989, 0.7, 25.523], [8.958, 0.351, 14.346], [9.823, 8.024, 17.987], [10.473, 5.944, 23.771], [7.983, 4.199, 25.537], [9.472, 2.254, 19.827], [4.468, 10.458, 14.195], [0.525, 0.148, 18.435], [9.092, 4.282, 21.839], [9.356, 4.195, 24.062], [2.733, 4.196, 25.532], [0.298, 0.693, 25.581], [1.023, 9.599, 15.921], [2.696, 5.942, 23.574], [2.524, 7.53, 14.422], [7.946, 5.942, 23.576], [2.675, 9.631, 21.454], [7.956, 2.458, 23.576], [10.479, 9.443, 23.763], [9.42, 8.967, 13.738], [3.485, 7.71, 21.71], [1.446, 2.447, 25.154], [7.986, 7.695, 25.527], [3.978, 4.229, 22.008], [5.544, 7.702, 25.591], [2.224, 9.754, 17.617], [7.596, 2.798, 16.782], [0.885, 6.37, 20.604], [6.574, 4.144, 20.583], [4.109, 4.199, 24.061], [6.698, 2.45, 25.158], [5.225, 9.447, 23.77], [6.395, 7.922, 21.002], [8.842, 9.611, 19.83], [8.696, 4.159, 17.617], [9.016, 7.766, 21.825], [4.132, 2.555, 19.714], [1.642, 3.886, 20.961], [0.294, 7.696, 25.586], [0.731, 8.392, 14.428], [5.549, 0.699, 25.584], [9.361, 7.693, 24.059], [5.542, 4.199, 25.59], [7.58, 9.469, 21.445], [4.115, 0.7, 24.058], [2.734, 7.695, 25.529], [6.693, 5.948, 25.162], [5.23, 2.451, 23.769], [3.03, 2.494, 21.42], [5.222, 5.95, 23.775], [10.07, 7.768, 20.046], [2.703, 9.446, 23.573], [2.594, 5.74, 21.403], [10.409, 0.563, 20.34], [9.118, 0.586, 21.975], [1.445, 9.443, 25.154], [3.419, 9.706, 19.598], [7.955, 9.446, 23.574], [5.149, 4.316, 19.271], [0.291, 4.194, 25.588], [9.366, 0.695, 24.056], [6.696, 9.447, 25.156], [3.977, 0.671, 21.968], [3.673, 5.662, 19.747], [1.442, 5.943, 25.158], [0.855, 9.144, 20.795], [9.354, 6.13, 17.348], [7.838, 9.562, 15.644], [0.216, 5.254, 13.402], [7.048, 3.758, 14.991], [6.921, 1.04, 17.614], [7.595, 5.982, 21.346], [1.093, 9.588, 12.114], [4.681, 7.728, 19.388], [3.81, 0.284, 17.159], [5.875, 9.148, 18.252], [0.079, 6.765, 15.399], [8.977, 1.472, 15.999], [0.645, 5.348, 17.827], [7.883, 6.482, 16.032], [5.178, 0.637, 19.1], [3.937, 5.024, 15.606], [7.71, 7.692, 14.241], [5.667, 9.836, 16.264], [2.094, 6.163, 16.437], [5.833, 3.609, 17.51], [5.917, 5.64, 16.336], [10.333, 4.334, 19.828], [6.602, 0.592, 20.826], [2.892, 7.872, 17.613], [7.849, 2.447, 21.346], [2.695, 1.048, 12.559], [4.28, 8.337, 13.554], [8.898, 6.106, 19.496], [8.907, 10.088, 17.58], [5.768, 6.093, 18.387], [5.576, 7.809, 15.149]]}, "structure_after_r2SCAN": {"cell_angstrom": [10.5, 10.5, 31.0], "elements": "O Si O O Si O O O O O O O Si Si O O Si Si O O Si O O O O O O Si Si O Si Si O Si Si Si O Si O O O Si Si O O O O O Si Si O O Si Si O O O O O O Si O O O O Si O O O O Si O O O O Hf O O Hf O O O O O O O Hf O O O O O O Hf O O O O Hf O O O Hf Hf O O Hf Hf O O O O O O O O Hf O Hf O Hf Hf O Hf O Hf O Hf O Hf Hf O Hf O O Hf O Hf Hf O O Hf O Hf O Y O O Y O Y O O O O O O Y O Y Y Y O Y Y O O Y O Y O Y O O", "tags": "111010100010011100000100100111111011000101011111000100100001010010110010122222112211112221212122112212111122211111121222122221212111212122211211111111111111111111111111111111", "positions_angstrom": [[2.396, 3.102, 10.029], [1.127, 0.756, 12.158], [5.899, 5.144, 12.867], [10.174, 3.996, 5.409], [7.279, 4.396, 13.316], [6.128, 1.006, 5.886], [4.806, 1.97, 9.532], [4.032, 7.667, 8.51], [0.287, 7.834, 7.724], [8.171, 8.088, 8.074], [8.442, 5.503, 13.272], [9.475, 1.37, 5.8], [5.433, 10.312, 6.781], [3.902, 3.33, 9.492], [9.989, 8.556, 10.062], [7.523, 0.776, 13.054], [9.619, 8.668, 8.474], [2.504, 10.096, 7.042], [2.319, 4.42, 5.787], [2.261, 8.677, 6.24], [0.765, 8.012, 6.18], [6.752, 7.144, 10.059], [1.303, 0.606, 6.669], [10.314, 9.224, 5.569], [0.435, 7.156, 12.228], [5.412, 8.695, 6.463], [7.575, 3.194, 5.71], [3.094, 4.176, 14.361], [4.006, 1.404, 13.285], [4.655, 4.386, 10.528], [5.644, 7.855, 10.997], [6.844, 1.773, 12.026], [10.312, 3.97, 9.898], [4.936, 7.294, 7.206], [4.583, 5.182, 11.913], [0.936, 3.085, 10.705], [6.409, 2.52, 8.013], [6.594, 1.3, 9.074], [6.242, 6.45, 7.653], [3.657, 2.647, 14.277], [8.523, 5.543, 8.632], [0.717, 8.27, 11.115], [10.264, 0.127, 6.453], [7.294, 1.263, 10.484], [1.562, 4.458, 14.769], [0.586, 1.472, 10.802], [4.496, 6.782, 11.542], [6.3, 8.405, 12.332], [9.132, 2.937, 6.117], [0.816, 5.0, 6.041], [6.099, 10.469, 8.264], [0.176, 1.061, 13.395], [6.217, 2.586, 6.388], [9.75, 4.507, 8.506], [0.879, 3.685, 12.163], [9.269, 3.171, 7.721], [0.504, 5.069, 7.639], [4.152, 6.164, 6.329], [0.719, 6.55, 5.476], [4.549, 9.029, 10.509], [3.755, 4.588, 6.56], [3.34, 4.836, 12.864], [2.544, 9.824, 8.634], [3.454, 4.271, 8.124], [2.094, 7.922, 10.316], [7.463, 6.754, 8.646], [5.254, 1.857, 12.313], [7.527, 3.229, 12.208], [3.888, 0.28, 6.64], [4.923, 3.544, 6.061], [3.274, 8.661, 9.512], [9.679, 10.195, 7.916], [1.31, 1.245, 20.97], [2.376, 2.664, 23.271], [10.151, 2.656, 23.466], [3.781, 7.905, 23.761], [2.409, 0.907, 25.222], [7.66, 0.908, 25.223], [9.004, 0.405, 14.257], [9.719, 8.18, 17.759], [10.144, 6.152, 23.47], [7.654, 4.406, 25.237], [9.153, 2.402, 19.527], [4.428, 10.531, 14.034], [0.34, 0.341, 18.213], [8.79, 4.464, 21.543], [9.027, 4.402, 23.762], [2.404, 4.404, 25.232], [-0.03, 0.901, 25.281], [0.723, 9.754, 15.696], [2.368, 6.15, 23.274], [2.462, 7.628, 14.328], [7.618, 6.15, 23.276], [2.404, 9.839, 21.164], [7.627, 2.666, 23.276], [10.151, 9.65, 23.462], [9.376, 9.027, 13.515], [3.206, 7.906, 21.385], [1.118, 2.655, 24.854], [7.657, 7.903, 25.227], [3.701, 4.428, 21.696], [5.216, 7.91, 25.291], [2.023, 9.94, 17.367], [7.507, 2.9, 16.61], [0.585, 6.543, 20.397], [6.269, 4.334, 20.334], [3.78, 4.406, 23.761], [6.369, 2.658, 24.858], [4.897, 9.655, 23.47], [6.116, 8.101, 20.727], [8.589, 9.774, 19.56], [8.586, 4.311, 17.395], [8.713, 7.962, 21.555], [3.837, 2.737, 19.398], [1.373, 4.069, 20.663], [-0.034, 7.904, 25.286], [0.642, 8.423, 14.281], [5.22, 0.906, 25.284], [9.032, 7.901, 23.758], [5.213, 4.406, 25.29], [7.292, 9.652, 21.155], [3.786, 0.908, 23.758], [2.405, 7.903, 25.229], [6.364, 6.156, 24.862], [4.902, 2.659, 23.468], [2.751, 2.692, 21.125], [4.894, 6.158, 23.475], [9.818, 7.946, 19.822], [2.375, 9.654, 23.273], [2.32, 5.927, 21.097], [10.135, 0.751, 20.096], [8.809, 0.784, 21.684], [1.117, 9.651, 24.854], [3.144, 9.928, 19.298], [7.627, 9.654, 23.274], [4.874, 4.484, 19.006], [-0.037, 4.402, 25.288], [9.037, 0.903, 23.756], [6.367, 9.655, 24.856], [3.698, 0.877, 21.667], [3.358, 5.837, 19.402], [1.113, 6.15, 24.858], [0.581, 9.34, 20.556], [9.251, 6.285, 17.13], [7.789, 9.622, 15.456], [0.145, 5.249, 13.311], [7.025, 3.807, 14.815], [6.73, 1.129, 17.318], [7.31, 6.17, 21.052], [1.126, 9.593, 12.013], [4.408, 7.913, 19.147], [3.624, 0.408, 16.842], [5.62, 9.308, 18.041], [-0.002, 6.808, 15.243], [8.923, 1.572, 15.872], [0.505, 5.474, 17.669], [7.774, 6.582, 15.825], [4.925, 0.836, 18.794], [3.843, 5.071, 15.496], [7.649, 7.801, 14.066], [5.587, 9.971, 16.06], [2.014, 6.226, 16.358], [5.756, 3.736, 17.346], [5.826, 5.752, 16.139], [10.043, 4.482, 19.579], [6.322, 0.771, 20.52], [2.65, 8.06, 17.381], [7.535, 2.625, 21.059], [2.702, 1.082, 12.376], [4.188, 8.421, 13.421], [8.645, 6.299, 19.214], [8.791, 10.226, 17.371], [5.501, 6.265, 18.138], [5.49, 7.891, 14.977]]}, "run_times": ["melt and quench of 2 cells with the learned potential PET-MAD, 64 runs (174 atoms): 2,222 to 5,512 s each on 4 vCPUs (AMD EPYC, Intel Xeon).", "r²SCAN relaxation, 128 runs (174 atoms): 111 to 937 s each on 16 vCPUs (AMD EPYC, Intel Xeon).", "HSE06 single point, 4 runs (174 atoms): 446 to 554 s each on 16 vCPUs (AMD EPYC)."]}